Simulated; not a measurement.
{"formula": "PbZr(BO3)2", "space_group": "R-3c", "property": "effective masses", "method": {"name": "r²SCAN without spin–orbit coupling or phonons, as the bare bands' conductivity masses, averaged over each edge's carriers at 300 K", "program": "The DFT code and BoltzTraP2 26.3.1"}, "notes": ["A carrier's mass is the harmonic mean over directions.", "The distance to the next band is the least at one k-point, among the states within 0.1 eV of the edge.", "Spin–orbit coupling on its heavy atoms can change the masses markedly.", "Coordinates of k are in the reciprocal axes of the conventional cell.", "The remaining notes are on the crystal's structure and ground state.", "The gap in r²SCAN is typically 20 to 30% too narrow, by our tests.", "With spin–orbit coupling a gap in r²SCAN is usually too narrow, so it needn't be nearer the real one than the gap without."], "caution": "Some of these results are doubtful; see the notes after them.", "structure": {"cell": {"a": 5.066, "c": 33.637}, "sites": [["Pb", "6a", 0, 0, 0.25], ["Zr", "6b", 0, 0, 0], ["B", "12c", 0, 0, 0.1303], ["O", "36f", 0.0375, 0.4296, 0.2965]], "relaxed_in": "r²SCAN", "starting_structure": "a calculated one from the Open Quantum Materials Database"}, "values": {"electron_mass_mₑ": 2.0, "electron_masses_by_direction_mₑ": {"in the ab plane": 2.2, "along c": 1.6}, "electron_density_of_states_mass_mₑ": 5.5, "effective_density_of_conduction_states_at_300_K_per_cm3": 3.3e+20, "conduction_bottom_at": "zone-boundary point k = (0, 0.5, 1)", "distance_to_the_next_conduction_band_eV": 0.0, "hole_mass_mₑ": 3.2, "hole_masses_by_direction_mₑ": {"in the ab plane": 3.2, "along c": 3.1}, "hole_density_of_states_mass_mₑ": 7.7, "effective_density_of_valence_states_at_300_K_per_cm3": 5.4e+20, "valence_top_at": "near k = (0.12, 0.12, 0)", "distance_to_the_next_valence_band_eV": 0.0}, "ground_state": {"method": "r²SCAN", "program": "dft", "energy_above_hull_meV_per_atom": 10, "magnetic_order": "none"}, "notes_on_the_results": {"on_the_method": {"known_error": "We have no test on bands as narrow as its holes', whose masses depend strongly on the functional, and whose real carriers often hop as small polarons."}}, "run_times": {"this_property": ["r²SCAN single point with band energies, 3 runs (20 atoms, 49 k-points): from 9 s (bands at 1 k-point) to 17 s (bands at 35 k-points) on 4 vCPUs (Intel Xeon), summing to 36 s.", "r²SCAN single point with band energies, 4 runs (20 atoms, 49 k-points): from 14 s (bands at 320 k-points) to 35 s (bands at 218 k-points) on 16 vCPUs, summing to 89 s.", "BoltzTraP2, band interpolation and Boltzmann transport (20 atoms, 8 bands, 408 irreducible k-points): 22 s on 4 vCPUs (Intel Xeon).", "Together these used 28 vCPU-minutes."]}}